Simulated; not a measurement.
{"formula": "Co2Ge3S3", "space_group": "R-3", "property": "surface energy and band edges", "of": {"face": "(1 0 -1 1)", "terminations": ["Ge2S2, with GeS2 at 1.20 Å beneath it as cut", "GeS2, with Ge at 0.13 Å beneath it as cut"], "pattern": "1 of 2 that end so"}, "method": {"name": "r²SCAN on a slab, with HSE06 for the band edges that are marked so", "program": "dft", "known_error": "In our tests on ten faces, ionisation energies were on average 0.4 eV off in HSE06 and 0.8 in r²SCAN, and up to 1.1 and 1.7 too low (MgO), and seven faces' affinities 0.3 and 0.4 eV off on average, and up to 0.9 and 1.2; the surface energy is untested."}, "notes": ["The slab has no spin, so any moment that Co would take up at the face is left out.", "The band edges given are the crystal's own.", "Broken Ge–S bonds may be left dangling, and a face that rebonds can have a far lower energy and other band edges.", "The surface stress is rough: in our test on one face of a metal, it went from 0.8 to 1.9 N/m with the mesh and the thickness.", "The slab's two sides differ, so its energy and stress are their means, and any pair of numbers is in the order of the terminations.", "The slab is bare and stoichiometric. A learned potential (PET-OMat) chose its cut and starting positions, from which r²SCAN relaxed it, with its middle held. A reconstruction may have been missed."], "caution": "Some of these results are doubtful; see the notes after them.", "structure": {"cell": {"a": 11.304, "c": 13.877}, "sites": [["Co", "6c", 0, 0, 0.2447], ["Co", "18f", 0.0004, 0.4981, 0.7563], ["Ge", "18f", 0.0109, 0.8376, 0.3396], ["Ge", "18f", 0.0602, 0.4557, 0.6057], ["S", "18f", 0.0189, 0.8381, 0.8345], ["S", "18f", 0.0538, 0.4529, 0.1002]], "relaxed_in": "r²SCAN", "starting_structure": "a calculated one from the Materials Project", "slab": {"atoms": 96, "thickness_A": 24.0, "surface_cell": {"a": 8.0, "b": 8.0, "gamma": 90.1}}}, "values": {"mean_surface_energy_J_per_m2": 1.04, "ionisation_energy_eV": [4.96, 4.71], "electron_affinity_eV": [4.22, 3.97], "ionisation_energy_hse06_eV": [5.05, 4.85], "electron_affinity_hse06_eV": [3.86, 3.66], "work_function_eV": [4.97, 4.72], "mean_tensile_surface_stress_averaged_over_directions_N_per_m": 0.1, "outer_atoms_move_out_from_slab_middle_A": [{"Ge": {"least": -0.34, "greatest": 0.19}, "S": 0.09}, {"S": {"least": -0.24, "greatest": -0.01}, "Ge": -0.18}]}, "ground_state": {"method": "r²SCAN", "program": "dft", "energy_above_hull_meV_per_atom": 0, "magnetic_order": "none"}, "notes_on_the_results": {"notes": ["The slab has next to no gap, because its faces have states of their own or charge passes between them. Moments or a larger reconstruction could open a gap and lower the energy.", "The band edges in HSE06 rest on its gap for the crystal, of 1.19 eV. If this gap lies between the filled and the empty d levels of Co, HSE06 may overstate it, since in pyrite it sets such levels over 1 eV farther apart than GW does (Zhang and Jiang, 2021, Front. Chem. 9, 747972).", "HSE06 was run on a mesh that is coarse for a slab with no gap, so its band edges are less sure.", "The cut breaks 6.3 Ge–S (2.38 to 2.56 Å), 3.1 Co–Ge (2.30 to 2.31 Å) and 3.1 Co–S (2.23 to 2.26 Å) bonds per nm², for the two new faces together.", "Another cut of this face gives 1.02 J/m², as the mean of its two sides.", "The remaining notes are on the crystal's structure and ground state.", "At its size, the gap in r²SCAN is typically 20 to 40% too narrow, by our tests, and can be under half the real one."]}, "run_times": {"this_property": ["The learned potential PET-OMat, first guess at the structure, which DFT may not use (32 atoms): 10 s on 4 vCPUs (Intel Xeon).", "The learned potential PET-OMat, screening and relaxations of candidate slabs, 4 runs: from 2.1 min (at most 128 atoms, 1 face) to 7.5 min (at most 128 atoms, 13 faces) on 16 vCPUs (AMD EPYC), summing to 15 min.", "r²SCAN single point, 38 runs: from 20 s (32 atoms, 80 k-points) to 17 min (192 atoms, 20 k-points, cell with vacuum) on 16 vCPUs (AMD EPYC), summing to 2.4 h.", "r²SCAN relaxation in a fixed cell, 14 runs (cell with vacuum): from 61 s (64 atoms, 6 k-points, 7 steps) to 8.1 min (128 atoms, 12 k-points, 5 steps) on 16 vCPUs (AMD EPYC), summing to 47 min.", "r²SCAN relaxation in a fixed cell, 2 runs (192 atoms, 12 k-points, cell with vacuum, 7 steps): 8.6 to 9.3 min each on 32 vCPUs (AMD EPYC).", "r²SCAN single point with band energies, 6 runs: from 6 s (32 atoms, 54 k-points, bands at 1 k-point) to 24 min (192 atoms, 20 k-points, bands at 14 k-points, cell with vacuum) on 16 vCPUs (AMD EPYC), summing to 63 min.", "r²SCAN single point with band energies (32 atoms, 32 k-points, bands at 1 k-point): 18 s on 4 vCPUs (AMD EPYC).", "HSE06 single point with band energies (32 atoms, 32 k-points, bands at 1 k-point): 50 s on 32 vCPUs (AMD EPYC).", "HSE06 single point (32 atoms, 32 k-points): 4.5 min on 16 vCPUs (AMD EPYC).", "HSE06 single point, 4 runs (64 atoms, cell with vacuum): from 5.3 min to 7.2 min (both of those: 6 k-points) on 16 vCPUs (AMD EPYC), summing to 26 min.", "Together these used 89 vCPU-hours.", "These runs were for 6 cuts of its faces together."]}}